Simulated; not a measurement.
{"formula": "Y2Cu2Ga3", "space_group": "C2/m", "property": "relaxed structure and formation energy", "method": {"name": "r²SCAN", "program": "dft", "known_error": "On alloys and other crystals with few anions or none in our tests, it missed measured formation enthalpies by 0.05 eV per atom and volumes by 1.5% on average. Its competing phases and elements may have used any of our builds. Put on one zero, their energies agreed within 0.13 meV per atom in nine of ten, but about one magnetic run in fifty ended in another state."}, "notes": ["A learned potential took the relaxation's first steps, and DFT finished it. No distortion of lower symmetry was looked for, except any that an order of spins or orbitals brings, so the crystal may be unstable against one.", "The hull is built from a list of measured and predicted phases of these elements, in the same method. Most of those were relaxed by a learned potential and then loosely by DFT, which in a few left the potential's cell as it was.", "In our tests the cohesive energies of 22 transition metals missed by 0.4 eV per atom on average, and a compound carries its elements' errors in proportion.", "The states at the Fermi level are averaged over about 0.1 eV.", "A label such as Ga1 counts that element's sites, in the structure's order.", "The formation energy is relative to hcp Y (ferromagnetic in r²SCAN, unlike the real metal; the moments lower that metal by about 40 meV per Y atom), fcc Cu and α-Ga."], "structure": {"cell": {"a": 10.23, "b": 4.185, "c": 6.521, "beta": 114.75}, "sites": [["Y", "4i", 0.3498, 0, 0.2227], ["Cu", "4i", 0.3561, 0, 0.7542], ["Ga", "2a", 0, 0, 0], ["Ga", "4i", 0.1056, 0, 0.4333]], "relaxed_in": "r²SCAN", "before_relaxation": {"source": "a calculated one from the Alexandria database", "space_group": "C2/m", "cell": {"a": 10.305, "b": 4.214, "c": 6.585, "beta": 114.52}, "sites": [["Y", "4i", 0.3503, 0, 0.2226], ["Cu", "4i", 0.3556, 0, 0.7564], ["Ga", "2a", 0, 0, 0], ["Ga", "4i", 0.1064, 0, 0.4351]]}}, "values": {"formation_energy_eV_per_atom": -0.514, "energy_above_hull_meV_per_atom": 75, "cohesive_energy_eV_per_atom": 4.02, "band_gap_eV": 0.0, "states_at_fermi_level_per_eV_per_atom": 0.39, "unenhanced_sommerfeld_coefficient_mJ_per_K2_per_mol_of_atoms": 0.93, "density_g_per_cm3": 6.73, "volume_Å3_per_atom": 18.11, "magnetic_order": "none", "dimensions_of_bonding": 3, "is_polar": false, "nearest_neighbours_Å": {"Cu–Ga": 2.54, "Ga–Ga": 2.57, "Y–Cu": 2.95}, "neighbours": {"Y": "5 Cu at 2.95 to 3.44 Å, 8 Ga at 2.96 to 3.32 Å and 3 Y (2 at 3.47 and 1 at 3.64 Å)", "Cu": "5 Ga (3 at 2.54 and 2 at 2.67 Å), 5 Y at 2.95 to 3.44 Å and 1 Cu at 3.32 Å", "Ga1": "2 Ga at 2.57 Å, 4 Cu at 2.67 Å and 6 Y (2 at 3.25 and 4 at 3.27 Å)", "Ga2": "3 Cu at 2.54 Å, 2 Ga at 2.57 and 2.64 Å and 5 Y (2 at 2.96, 2 at 3.18 and 1 at 3.32 Å)"}, "lowest_mixture_of_other_formulas": [{"formula": "YGa2", "space_group": "P6/mmm", "share_of_atoms": 0.357, "formation_energy_eV_per_atom": -0.773, "structure_is_from": "the Materials Project"}, {"formula": "YCuGa", "space_group": "Pnma", "share_of_atoms": 0.357, "formation_energy_eV_per_atom": -0.58, "structure_is_from": "Alexandria"}, {"formula": "Y2Cu7Ga3", "space_group": "P2/m", "share_of_atoms": 0.286, "formation_energy_eV_per_atom": -0.37, "structure_is_by_analogy": true}], "energy_above_that_mixture_meV_per_atom": 75}, "notes_on_the_results": {"notes": ["Another structure of this formula, one from Alexandria in space group Cmcm, lies 41 meV per atom below the crystal. That structure has a formation energy of −0.555 eV per atom and 18.6 Å³ per atom, and is listed with 14 atoms in its primitive cell. On its own mesh of k-points, that structure's gap is zero in r²SCAN.", "No lower state came from starting with parallel or opposed spins."]}, "run_times": {"relaxation_and_ground_state": ["The learned potential PET-MAD, first guess at the structure, which DFT may not use (7 atoms): 12 s on 4 vCPUs (Intel Xeon).", "r²SCAN single point, 7 runs (7 atoms): from 12 s (288 k-points, light settings) to 34 s (288 k-points, spin-polarised, light settings) on 4 vCPUs (Intel Xeon), summing to 2.7 min.", "r²SCAN single point, 5 runs: from 14 s to 38 s (both of those: 14 atoms, 144 k-points, spin-polarised, light settings) on 16 vCPUs (Intel Xeon), summing to 1.8 min.", "r²SCAN relaxation, 2 runs (7 atoms): 13 s (288 k-points, 6 steps) and 22 s (768 k-points, 3 steps) on 16 vCPUs (Intel Xeon).", "r²SCAN single point with band energies (7 atoms, 392 k-points, bands at 482 k-points): 14 s on 16 vCPUs (Intel Xeon).", "Together these used 54 vCPU-minutes."]}}